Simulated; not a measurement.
{"formula": "RuIrCu", "space_group": "P4/nmm", "property": "plasma frequency and Fermi velocity", "method": {"name": "r²SCAN", "program": "The DFT code and BoltzTraP2 26.3.1", "known_error": "In our tests on 28 metals, its plasma frequencies missed the measured ones by 13% in the median and were mostly too high, most of all in the magnets Fe and FeSn, at 1.7 and 2.6 times the measured."}, "notes": ["BoltzTraP2 interpolated the bands from 598 irreducible k-points. The sums over the Fermi surface are at 300 K, without spin–orbit coupling. The plasma frequency is Drude's, unscreened. All electrons are taken to have one mean free path λ, which isn't calculated. Correlations that make electrons heavier are left out."], "structure": {"origin_choice": 2, "cell": {"a": 2.696, "c": 10.866}, "sites": [["Ru", "2c", 0.25, 0.25, 0.0914], ["Ir", "2c", 0.25, 0.25, 0.7424], ["Cu", "2c", 0.25, 0.25, 0.4262]], "relaxed_in": "r²SCAN", "starting_structure": "a calculated one from the Alexandria database"}, "values": {"plasma_frequency_eV": 6.1, "rms_fermi_velocity_1e5_m_per_s": 4.99, "resistivity_times_mean_free_path_1e-16_ohm_m2": 7.41, "lowest_plasma_frequency_eV": 4.66, "highest_plasma_frequency_eV": 6.7, "resistivity_times_mean_free_path_along_best_axis_1e-16_ohm_m2": 6.14, "resistivity_times_mean_free_path_along_worst_axis_1e-16_ohm_m2": 12.7}, "ground_state": {"method": "r²SCAN", "program": "dft", "energy_above_hull_meV_per_atom": 77, "magnetic_order": "none"}, "notes_on_the_results": {"notes": ["The plasma frequency is 6.70 eV in the ab plane and 4.66 along c, with a root mean square of 6.10. On their own k-mesh, these sums have 0.75 states per eV and atom at the Fermi level.", "The resistivity times λ is 6.14 × 10⁻¹⁶ Ω m² in the ab plane and 12.7 along c, with a harmonic mean of 7.41."]}, "run_times": {"this_property": ["r²SCAN single point with band energies, 4 runs (6 atoms, 600 k-points): from 21 s (bands at 98 k-points) to 42 s (bands at 320 k-points) on 4 vCPUs (Intel Xeon), summing to 2.2 min.", "r²SCAN single point with band energies (6 atoms, 600 k-points, bands at 598 k-points): 6 s on 16 vCPUs (AMD EPYC).", "BoltzTraP2, band interpolation and Boltzmann transport, 3 runs (6 atoms, 12 bands): from 11 s (255 irreducible k-points) to 14 s (598 irreducible k-points) on 4 vCPUs (Intel Xeon), summing to 38 s.", "Together these used 13 vCPU-minutes."]}}